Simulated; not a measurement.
{"material": "amorphous SiO₂/largely crystalline HfO₂ with an oxide layer of 75% Li and 25% Ca", "family": "dipole layers between amorphous silica and largely crystalline hafnia", "design": {"dopant": "Li", "codopant": "Ca", "share": 25}, "added_cations_1e14_per_cm2": {"Ca": 1.81, "Li": 5.44}, "method": "Learned potentials made this structure. NEP89 quenched the two films, and PET-MAD relaxed them, and then, with every mass set to 25 u, melted the middle of the stack at 5000 K, held it at 3200 K for 4.5 ps, cooled it to 1400 K in 9 ps and then to 100 K, and relaxed it. r²SCAN at 500 eV (PAW, Γ point, dipole correction) then relaxed it for up to 12 steps, towards 0.12 eV/Å. Atoms tagged 0 stayed where the potentials put them, and those tagged 2 moved as one body. The undoped stacks' and crystalline oxides' values were calculated beforehand in the DFT code, with the same PAW files. A threshold shift is the vacuum step of a blank, which is the same stack with a layer of HfO₂, less this stack's.", "check_against_measurements": "This method missed its check: for six elements, differences between mean shifts were 0.32 V off, where 0.25 was allowed and predicting no change gives 0.44. That supports a large change's direction, and not its size. The other quantities are unchecked. No measured shift was compared for Ca. No measured shift was compared for Li.", "limits": "There is no silicon channel, gate metal or fixed charge, and the layer was put at the interface by hand. The potentials have no explicit long-range electrostatics. PET-MAD's energies favour large dipoles more than r²SCAN's do, so it probably exaggerates differences between layers. The slab's free faces can set its gap. The melt's height is fixed by an assumed volume for each oxide, which the added thickness mostly repeats.", "note": "This is one small glass. Its step scatters from glass to glass by 0.6 to 1.2 V, depending on the layer, so only the mean of many is a prediction. A state's shares are as the DFT code divides it among the atoms, and another division would give other shares.", "zero_of_the_shifts": "The blank only adds HfO₂ to HfO₂, which should shift nothing, yet its vacuum step lies 0.26 ± 0.05 V from that of the stack with no layer, for an unknown cause. So the zero of these shifts is unsure by about that much, and those from the blank were mostly more negative than the measured ones.", "threshold_shift_of_all_cells_V": {"mean": -0.872, "standard_error": 0.086, "cells": 127, "mean_from_the_stack_with_no_layer": -0.613}, "r2SCAN": {"vacuum_step_hafnia_less_silica_eV": -1.056, "slab_gap_eV": 3.706, "highest_filled_state_shares": {"O": 0.94, "Si": 0.04, "Hf": 0.0, "Li": 0.02, "Ca": 0.0}, "lowest_empty_state_shares": {"O": 0.55, "Si": 0.03, "Hf": 0.37, "Li": 0.03, "Ca": 0.02}, "threshold_shift_V": -0.621, "largest_force_left_eV_per_angstrom": 0.081, "dopants": {"Ca": {"effective_coordination_number": 4.23, "oxygen_bond_angstrom": 2.321, "share_of_its_oxygens_on_Si": 0.0, "share_of_its_oxygens_on_Hf": 1.0}, "Li": {"effective_coordination_number": 2.9, "oxygen_bond_angstrom": 1.925, "share_of_its_oxygens_on_Si": 0.5, "share_of_its_oxygens_on_Hf": 0.61}}, "Si_O_Si_bridges": 43, "oxygens_on_one_Si": 11, "O_O_bonds": 0}, "structure_from_the_learned_potentials": {"cell_angstrom": [10.5, 10.5, 28.0], "elements": "O O O O Si O O Si Si Si O O Si O O O O Si Si O O O O O Si Si O Si O O O O O Si Si Si O Si Si Si Si O O O O O O Si O O O O O O O O O O Si Si Si O O Si O O Si O O O Si O O O Hf O O Hf O O O Hf O O Hf O Hf Hf O O O O Hf Hf Hf O O O Hf Hf O O O O O O O Hf Hf Hf Hf O O Hf Hf O O O O Hf O O Hf Hf O Hf O Hf O O O Hf O O O O O O Hf O O O O O O Li O Li O Ca Li O Li Li Ca Li O", "tags": "0100101111100111011011101001101010000000011100100110101000010000011011102121121212222122211211122112222222111111122211111211211212121212222212111111111111111", "positions_angstrom": [[6.782, 2.084, 7.581], [6.976, 7.189, 10.546], [2.41, 1.189, 8.379], [6.141, 0.869, 5.342], [3.263, 8.001, 12.482], [6.708, 7.78, 6.61], [9.199, 7.684, 14.352], [0.04, 1.868, 11.107], [10.241, 4.779, 9.808], [5.681, 0.428, 14.107], [0.675, 2.818, 15.728], [4.824, 8.987, 5.463], [7.979, 6.825, 7.028], [4.736, 2.415, 11.968], [4.935, 5.986, 9.916], [9.53, 7.885, 10.817], [10.348, 5.186, 8.264], [2.409, 10.275, 10.697], [8.475, 7.059, 9.949], [9.706, 1.882, 7.984], [1.473, 1.087, 10.983], [7.138, 10.303, 14.524], [8.808, 5.417, 10.195], [5.014, 4.557, 7.779], [5.123, 1.013, 11.214], [10.426, 5.354, 6.648], [1.465, 5.712, 6.196], [1.508, 5.37, 12.219], [1.93, 9.156, 9.616], [2.702, 5.34, 8.474], [0.896, 5.522, 10.708], [10.083, 3.88, 6.092], [0.111, 3.225, 10.174], [9.359, 0.531, 8.818], [7.016, 2.098, 5.969], [4.957, 0.007, 6.07], [5.346, 5.989, 5.52], [6.513, 0.741, 8.439], [1.21, 9.049, 8.102], [5.143, 7.518, 6.13], [9.977, 2.309, 6.438], [5.889, 5.1, 15.156], [10.312, 2.26, 12.636], [1.432, 7.388, 16.347], [9.336, 6.486, 6.153], [7.905, 10.429, 8.457], [3.887, 0.33, 10.482], [2.366, 6.455, 7.347], [0.948, 1.643, 6.103], [5.538, 0.126, 12.524], [6.194, 1.143, 10.01], [7.331, 5.355, 7.217], [3.782, 7.733, 13.986], [8.602, 1.874, 5.629], [3.766, 3.665, 10.076], [1.222, 7.476, 7.892], [6.362, 3.542, 5.568], [3.753, 7.246, 6.993], [2.174, 0.802, 6.783], [5.688, 6.564, 11.35], [5.979, 4.816, 6.498], [10.334, 9.829, 8.377], [5.356, 10.391, 7.668], [4.13, 4.898, 9.095], [1.809, 9.721, 6.754], [2.511, 9.392, 12.096], [4.134, 3.871, 11.67], [3.577, 0.885, 5.962], [9.441, 0.906, 10.408], [5.149, 5.054, 12.123], [8.214, 0.729, 15.314], [8.545, 7.534, 8.348], [7.592, 5.554, 20.832], [9.339, 1.367, 19.026], [2.34, 6.673, 21.128], [9.089, 3.5, 17.692], [6.568, 9.446, 18.049], [9.342, 1.421, 21.13], [2.076, 6.888, 12.296], [7.59, 8.08, 20.64], [7.344, 1.292, 16.654], [4.09, 4.089, 22.228], [4.082, 2.832, 20.645], [5.841, 8.045, 22.591], [2.34, 1.424, 21.13], [9.602, 0.008, 15.276], [5.842, 6.671, 21.123], [4.09, 9.338, 22.226], [2.343, 5.239, 22.658], [0.887, 0.623, 17.384], [2.348, 7.06, 19.024], [0.588, 8.079, 20.642], [5.273, 0.139, 17.246], [10.086, 3.412, 14.253], [4.02, 2.794, 18.54], [5.844, 5.237, 22.652], [0.589, 2.83, 20.647], [4.052, 1.784, 16.86], [6.831, 3.334, 15.416], [5.842, 1.422, 21.128], [9.342, 2.794, 22.6], [2.338, 8.046, 22.598], [5.841, 10.486, 22.655], [2.342, 10.488, 22.656], [4.09, 0.307, 20.836], [7.59, 2.829, 20.644], [6.406, 3.768, 17.376], [7.797, 7.865, 18.362], [7.722, 2.396, 18.495], [0.434, 2.41, 18.055], [5.582, 5.712, 17.215], [8.408, 4.624, 14.693], [5.67, 2.018, 14.482], [0.591, 9.335, 22.227], [7.592, 9.334, 22.225], [9.342, 10.484, 22.656], [1.091, 4.412, 17.954], [2.312, 1.984, 19.02], [5.996, 6.718, 18.88], [10.364, 8.698, 15.64], [9.193, 6.641, 19.056], [7.592, 0.305, 20.838], [3.182, 8.493, 15.735], [7.621, 6.458, 14.586], [9.34, 8.043, 22.594], [2.257, 5.905, 17.54], [7.212, 6.917, 16.542], [7.593, 4.088, 22.225], [5.722, 1.561, 18.905], [9.34, 5.237, 22.654], [6.559, 6.801, 12.984], [0.592, 4.086, 22.231], [3.908, 4.673, 17.927], [5.84, 2.797, 22.596], [3.697, 9.448, 17.486], [0.592, 0.303, 20.837], [0.593, 5.552, 20.838], [2.34, 2.796, 22.602], [9.343, 6.67, 21.125], [4.082, 8.082, 20.642], [8.392, 2.188, 14.601], [4.09, 5.556, 20.837], [4.657, 10.181, 15.163], [1.652, 9.531, 15.02], [4.004, 6.778, 16.561], [4.129, 8.071, 18.819], [9.471, 8.692, 17.395], [2.25, 2.519, 9.461], [0.443, 4.994, 13.342], [0.818, 9.291, 18.737], [9.855, 5.093, 18.397], [2.704, 4.246, 12.36], [8.893, 8.303, 12.458], [4.879, 6.045, 13.85], [2.155, 1.116, 15.676], [0.851, 7.588, 10.621], [4.55, 7.745, 11.574]]}, "structure_after_r2SCAN": {"cell_angstrom": [10.5, 10.5, 28.0], "elements": "O O O O Si O O Si Si Si O O Si O O O O Si Si O O O O O Si Si O Si O O O O O Si Si Si O Si Si Si Si O O O O O O Si O O O O O O O O O O Si Si Si O O Si O O Si O O O Si O O O Hf O O Hf O O O Hf O O Hf O Hf Hf O O O O Hf Hf Hf O O O Hf Hf O O O O O O O Hf Hf Hf Hf O O Hf Hf O O O O Hf O O Hf Hf O Hf O Hf O O O Hf O O O O O O Hf O O O O O O Li O Li O Ca Li O Li Li Ca Li O", "tags": "0100101111100111011011101001101010000000011100100110101000010000011011102121121212222122211211122112222222111111122211111211211212121212222212111111111111111", "positions_angstrom": [[6.782, 2.084, 7.581], [6.95, 7.209, 10.506], [2.41, 1.189, 8.379], [6.141, 0.869, 5.342], [3.251, 8.05, 12.433], [6.708, 7.78, 6.61], [9.117, 7.744, 14.294], [0.03, 1.894, 11.095], [10.226, 4.801, 9.809], [5.647, 0.459, 14.073], [0.593, 2.869, 15.669], [4.824, 8.987, 5.463], [7.979, 6.825, 7.028], [4.721, 2.441, 11.953], [4.922, 5.999, 9.898], [9.487, 7.924, 10.823], [10.348, 5.186, 8.264], [2.406, 10.319, 10.653], [8.458, 7.076, 9.947], [9.706, 1.882, 7.984], [1.47, 1.128, 10.956], [7.117, 10.345, 14.446], [8.797, 5.439, 10.201], [5.014, 4.557, 7.779], [5.108, 1.043, 11.19], [10.426, 5.354, 6.648], [1.465, 5.712, 6.196], [1.499, 5.407, 12.206], [1.933, 9.17, 9.602], [2.702, 5.34, 8.474], [0.88, 5.548, 10.698], [10.083, 3.88, 6.092], [0.086, 3.247, 10.164], [9.359, 0.531, 8.818], [7.016, 2.098, 5.969], [4.957, 0.007, 6.07], [5.346, 5.989, 5.52], [6.513, 0.741, 8.439], [1.21, 9.049, 8.102], [5.143, 7.518, 6.13], [9.977, 2.309, 6.438], [5.833, 5.135, 15.09], [10.309, 2.292, 12.62], [1.35, 7.476, 16.294], [9.336, 6.486, 6.153], [7.905, 10.429, 8.457], [3.881, 0.373, 10.437], [2.366, 6.455, 7.347], [0.948, 1.643, 6.103], [5.482, 0.139, 12.496], [6.201, 1.161, 10.004], [7.331, 5.355, 7.217], [3.769, 7.804, 13.935], [8.602, 1.874, 5.629], [3.756, 3.668, 10.066], [1.222, 7.476, 7.892], [6.362, 3.542, 5.568], [3.753, 7.246, 6.993], [2.174, 0.802, 6.783], [5.666, 6.6, 11.328], [5.979, 4.816, 6.498], [10.334, 9.829, 8.377], [5.356, 10.391, 7.668], [4.13, 4.898, 9.095], [1.809, 9.721, 6.754], [2.501, 9.442, 12.054], [4.118, 3.897, 11.659], [3.577, 0.885, 5.962], [9.441, 0.912, 10.404], [5.124, 5.087, 12.105], [8.171, 0.789, 15.245], [8.545, 7.534, 8.348], [7.498, 5.604, 20.74], [9.254, 1.431, 18.938], [2.246, 6.724, 21.037], [8.975, 3.538, 17.559], [6.506, 9.519, 17.981], [9.248, 1.472, 21.038], [2.067, 6.928, 12.265], [7.496, 8.131, 20.548], [7.294, 1.343, 16.576], [3.996, 4.14, 22.137], [3.988, 2.883, 20.554], [5.747, 8.096, 22.5], [2.246, 1.475, 21.038], [9.57, 0.087, 15.213], [5.748, 6.722, 21.032], [3.996, 9.389, 22.135], [2.249, 5.29, 22.566], [0.822, 0.662, 17.3], [2.258, 7.088, 18.927], [0.493, 8.13, 20.55], [5.173, 0.181, 17.202], [10.019, 3.472, 14.208], [3.924, 2.842, 18.448], [5.75, 5.288, 22.56], [0.494, 2.881, 20.556], [3.944, 1.82, 16.778], [6.787, 3.379, 15.371], [5.748, 1.473, 21.036], [9.247, 2.845, 22.508], [2.244, 8.097, 22.506], [5.746, 10.537, 22.563], [2.248, 10.539, 22.564], [3.996, 0.358, 20.744], [7.496, 2.88, 20.552], [6.305, 3.816, 17.321], [7.712, 7.918, 18.266], [7.632, 2.441, 18.417], [0.347, 2.439, 17.97], [5.484, 5.751, 17.134], [8.373, 4.689, 14.661], [5.628, 2.045, 14.448], [0.496, 9.386, 22.135], [7.497, 9.385, 22.133], [9.248, 10.535, 22.565], [0.989, 4.462, 17.855], [2.221, 2.042, 18.935], [5.889, 6.777, 18.79], [10.295, 8.759, 15.554], [9.087, 6.676, 18.958], [7.497, 0.356, 20.746], [3.111, 8.547, 15.672], [7.56, 6.5, 14.542], [9.246, 8.094, 22.503], [2.163, 5.942, 17.44], [7.118, 6.973, 16.47], [7.498, 4.139, 22.133], [5.621, 1.606, 18.82], [9.246, 5.288, 22.562], [6.515, 6.863, 12.929], [0.497, 4.137, 22.139], [3.81, 4.719, 17.843], [5.746, 2.848, 22.504], [3.618, 9.471, 17.436], [0.497, 0.354, 20.745], [0.499, 5.603, 20.746], [2.246, 2.847, 22.51], [9.249, 6.722, 21.033], [3.988, 8.133, 20.55], [8.333, 2.241, 14.516], [3.996, 5.606, 20.745], [4.637, 10.199, 15.127], [1.6, 9.577, 14.921], [3.908, 6.8, 16.45], [4.066, 8.068, 18.728], [9.392, 8.736, 17.3], [2.226, 2.556, 9.429], [0.442, 5.051, 13.341], [0.805, 9.27, 18.618], [9.744, 5.136, 18.251], [2.683, 4.27, 12.34], [8.695, 8.358, 12.42], [4.822, 6.097, 13.817], [2.06, 1.176, 15.555], [0.809, 7.646, 10.676], [4.522, 7.783, 11.509]]}, "run_times": ["melt and quench of 2 cells with the learned potential PET-MAD, 64 runs (157 atoms): 1,968 to 5,883 s each on 4 vCPUs (AMD EPYC, Intel Xeon).", "r²SCAN relaxation, 127 runs (157 atoms): 94 to 970 s each on 16 vCPUs (AMD EPYC, Intel Xeon).", "HSE06 single point, 4 runs (157 atoms): 369 to 795 s each on 16 vCPUs (AMD EPYC, Intel Xeon)."]}